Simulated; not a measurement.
{"step": "SiIOCH(CH2N(CH3)2)(CH3)* → SiOCH(CH2N(CH3)2)(CH3)* + I*", "face": "NiSi₂(111)", "about": "Part of a network of reactions for the thermal atomic layer deposition of NiSi2 on itself. The slab was cut from the crystal at rev-vdW-DF2's lattice (a = 5.437 Å), and is 10.9 Å thick, with its lowest 50% of atoms held and Si outermost. In rev-vdW-DF2 it had the lowest surface energy of 18 endings of 9 low-index faces that aren't polar, each in its smallest cell, at chemical potentials midway between those of the film's equilibria with its two neighbouring solids. In rev-vdW-DF2's tests of this slab with Cl, CO and an adatom, a finer k-mesh than the energies' moved an energy of adsorption by up to 0.02 eV (2.5%), a wider cell (where the site was the same) by 0.009 eV (1.1%), and more held layers by 0.01 eV (1.2%), where the percentages are of those energies' mean size.", "method": "Plane-wave PAW DFT in our DFT code. rev-vdW-DF2 made the structures and vibrations, from starts that learned potentials proposed, and r²SCAN+rVV10, optB88-vdW and RPBE are single points on those structures. optB88-vdW is close kin to rev-vdW-DF2, so their agreement shows little, and RPBE has no dispersion, so it binds large fragments too weakly. A star marks what is adsorbed. Each fragment is alone in its cell on a clean face, where a film that grows is crowded and rough. Energies are electronic, with no zero-point energy unless they say so. The slab is Ni36Si72, with its lowest 54 atoms held, in a cell of 1.15 nm² by 30 Å, with a dipole correction. Its k-mesh is 2×2 shifted for structures and 3×3 shifted for energies, which are extrapolated from a Gaussian smearing of 0.2 eV. Each energy had a search for lower electronic states. rev-vdW-DF2's also tested for a magnet, and the other methods have spin only where it found one. Wavenumbers are with the slab held still, so by the reduced mass the stretch of a bond to one of its atoms is too low, by up to about half where that atom is much the lighter. Reactants and products are each at their lowest found, and apart, from runs that aren't among those timed here. Atoms count as bonded within 1.22 times the sum of their covalent radii plus 0.1 Å, and hollows of different stacking aren't told apart.", "search": "The learned potential PET-MAD began 18 scans and 40 guesses with the bonds half made, and refined the lowest, which it also tried at 24 other places. Another learned potential climbed from 32 copies of the lowest tops. DFT tried 2 of the lowest paths, and a lower one may exist. Moves between sites and conformers are taken to be faster than the step. One calculator jumped between all these structures, which is the likely cause of any warning on its trajectory's energy.", "known_errors": ["Against 15 barriers of small molecules on Ru, Rh, Ir and NiAl, derived from measurements (three are those of functionals that match molecular beams, one of them RPBE), the mean absolute error was 0.41 eV (46% of the mean size) in rev-vdW-DF2, 0.50 (55%) in r²SCAN+rVV10, 0.35 (39%) in optB88-vdW and 0.16 (18%) in RPBE. On average rev-vdW-DF2 put the 7 from the gas 0.56 eV (77%) too low, the 5 splittings on the surface 0.29 eV (31%) too low and the 3 recombinations 0.28 eV (22%) too high. In rev-vdW-DF2, 29 differences between them of over 0.2 eV (0.87 on average) were 58% off, and 86% had the right sign. So rev-vdW-DF2 missed our pass mark (0.2 eV and 25%, with differences under 50% off and 85% right in sign). RPBE met it. Trends between faces are barely tested. No measured case had a halogen, a precursor or a large ligand, or was on Mo or a silicide.", "A random 162 steps were searched again on PET-MAD alone, about three times as hard and from another seed. In rev-vdW-DF2 its top was over 0.1 eV lower (about 14% of a typical barrier) in 24, and that much higher in 11. Only 10 of the lower ones were converged saddles that lead to the products, and those were at most 0.5 eV lower.", "As a test of the program alone, VASP made r²SCAN+rVV10 single points on the same structures for 1099 steps of smaller fragments without spin. Its barriers differed from our DFT code's by a mean 0.004 eV (0.6% of their mean size), and by at most 0.03."], "outcome": "The top is a saddle that was converged on DFT's forces, with a negative curvature along its mode. DFT relaxations from its two sides gave the structures before and after it. Those could stop at 0.05 eV/Å, so either may be a shelf and no true minimum.", "top_above_the_reactants_eV": {"rev-vdW-DF2": 0.03, "r²SCAN+rVV10": 0.04, "optB88-vdW": 0.04, "RPBE": 0.01, "range": "0.03 eV, of values near zero (0.01 eV without RPBE)"}, "reaction_energy_eV": {"rev-vdW-DF2": -0.17, "r²SCAN+rVV10": -0.2, "optB88-vdW": -0.14, "RPBE": -0.11, "range": "0.09 eV, 58% of their mean size (0.06 eV without RPBE)", "signs": "agree"}, "rates": {"about": "By transition-state theory, at kT/h over the highest in free energy of the top and the two sides, with no tunnelling, diffusion or count of equivalent paths. Where two fragments meet, a constant is per site, and is to be multiplied by both coverages. The adsorbate's atoms vibrate harmonically on a rigid slab, with imaginary modes and those under 50 cm⁻¹ raised to that, which understates the entropy of what is loosely bound.", "°C": [200, 300, 400], "forward": {"rev-vdW-DF2_zero_point_change_to_the_top_eV": -0.02, "rev-vdW-DF2_prefactor_over_the_top_at_300_°C_per_s": "2.8e+12", "log10_rate_constant_per_s": {"rev-vdW-DF2": [12.3, 12.3, 12.4], "r²SCAN+rVV10": [12.2, 12.3, 12.3], "optB88-vdW": [12.1, 12.2, 12.3], "RPBE": [12.5, 12.5, 12.5], "range": [0.4, 0.3, 0.2], "range_without_RPBE": [0.2, 0.1, 0.1]}}, "backward": {"rev-vdW-DF2_zero_point_change_to_the_top_eV": 0.01, "rev-vdW-DF2_prefactor_over_the_top_at_300_°C_per_s": "2.8e+12", "log10_rate_constant_per_s": {"rev-vdW-DF2": [10.2, 10.6, 10.9], "r²SCAN+rVV10": [9.8, 10.3, 10.6], "optB88-vdW": [10.4, 10.8, 11.0], "RPBE": [11.1, 11.4, 11.5], "range": [1.3, 1.1, 0.9], "range_without_RPBE": [0.6, 0.5, 0.4]}}}, "in_rev-vdW-DF2": {"apart": {"SiIOCH(CH2N(CH3)2)(CH3)*": "N to 1 Si; Si to 1 Ni and 2 Si", "SiOCH(CH2N(CH3)2)(CH3)*": "N to 1 Si; O to 1 Si; Si to 1 Ni and 2 Si", "I*": "I to 1 Si"}, "along_the_path": {"before": {"eV_against_the_top_on_the_structures_mesh": -0.01, "parting_Si20–I21_Å": 2.64, "bonded": "N to 1 Si; Si to 1 Ni and 2 Si"}, "top": {"eV_against_the_top_on_the_structures_mesh": 0.0, "parting_Si20–I21_Å": 2.8, "bonded": "N to 1 Si; Si to 1 Ni and 2 Si; I to 1 Si"}, "after": {"eV_against_the_top_on_the_structures_mesh": -0.11, "parting_Si20–I21_Å": 3.65, "bonded": "N to 1 Si; Si to 1 Ni and 2 Si; I to 1 Si"}}, "at_the_top": {"bonds_to_the_slab_Å": {"N10–Si(s)": [2.18], "Si20–Si(s)": [2.37, 2.43], "Si20–Ni(s)": [2.6], "I21–Si(s)": [3.04]}, "own_bonds_Å": {"C1–C5": 1.52, "C5–C7": 1.54, "C7–N10": 1.51, "N10–C11": 1.49, "N10–C15": 1.48, "C5–O19": 1.44, "O19–Si20": 1.66, "Si20–I21": 2.8}, "bader_charge_e": -0.17, "bader_charges_e": {"C1": 0.03, "C5": 0.49, "C7": 0.26, "N10": -1.05, "C11": 0.27, "C15": 0.28, "O19": -1.35, "Si20": 1.02, "I21": -0.4}, "work_function_eV": {"clean": 4.74, "with_it": 3.95}, "d_band_centre_of_the_bonded_atoms_when_clean_eV": -2.67, "largest_move_of_a_slab_atom_Å": 0.17, "wavenumbers_cm-1": "22i 36 54 72 79 88 103 134 177 199 203 216 229 253 283 297 319 342 359 418 430 465 494 709 796 860 883 950 976 1001 1031 1073 1087 1106 1144 1165 1213 1258 1294 1316 1351 1364 1384 1407 1420 1427 1429 1434 1441 1448 1454 2806 2904 2926 2932 2951 2955 3002 3005 3024 3026 3043 3047", "structure_Å": "C1 0.00 0.00 4.23; H2 0.50 0.50 5.07; H3 -1.08 0.00 4.42; H4 0.35 -1.04 4.19; C5 0.35 0.70 2.92; H6 -0.12 0.16 2.07; C7 -0.09 2.18 2.87; H8 0.62 2.75 2.24; H9 -0.04 2.61 3.89; N10 -1.46 2.48 2.32; C11 -1.79 3.88 2.72; H12 -1.03 4.56 2.32; H13 -1.82 3.95 3.82; H14 -2.77 4.15 2.31; C15 -2.52 1.58 2.82; H16 -2.59 1.64 3.92; H17 -3.48 1.90 2.39; H18 -2.32 0.55 2.50; O19 1.78 0.58 2.80; Si20 2.82 0.89 1.54; I21 4.91 2.14 2.91; Si(s) -1.66 2.51 0.14; Ni(s) 2.02 0.28 -0.86; Si(s) 3.98 -0.72 0.13; Si(s) 2.15 2.54 -0.01; Si(s) 5.93 2.52 0.07"}}, "run_times": ["a search for a fragment's poses with the learned potential PET-MAD (129 atoms): 1,165 s on 16 vCPUs (AMD EPYC).", "a search for a step's saddles with the learned potential PET-MAD (129 atoms): 4,121 s on 16 vCPUs (AMD EPYC).", "rev-vdW-DF2 search for a saddle and its ends in our DFT code, with the learned potential PET-MAD choosing the steps (129 atoms): 602 s on 16 vCPUs (AMD EPYC).", "rev-vdW-DF2 relaxation of a slab in our DFT code (108 atoms): 33 s on 16 vCPUs (AMD EPYC).", "rev-vdW-DF2 single point on a slab in our DFT code, with a search for lower electronic states, 3 runs (108 to 129 atoms): 26 to 717 s each on 16 vCPUs (AMD EPYC, Intel Xeon).", "r²SCAN+rVV10 single point on a slab in our DFT code, with a search for lower electronic states, 2 runs (108 to 129 atoms): 154 to 210 s each on 16 vCPUs (AMD EPYC).", "optB88-vdW single point on a slab in our DFT code, with a search for lower electronic states, 2 runs (108 to 129 atoms): 47 to 80 s each on 16 vCPUs (AMD EPYC).", "RPBE single point on a slab in our DFT code, with a search for lower electronic states, 2 runs (108 to 129 atoms): 34 to 82 s each on 16 vCPUs (AMD EPYC, Intel Xeon).", "searches for saddles and their ends with a learned potential, and not DFT (129 atoms): 22 s on one shared H100.", "rev-vdW-DF2 force constants of an adsorbate by finite differences in our DFT code, 4 runs (129 atoms): 860 to 1,750 s each on 16 vCPUs (AMD EPYC, Intel Xeon)."]}